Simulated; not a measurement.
{"material": "Ba on c-BN(001)", "family": "contacts to nitride semiconductors", "design": {"semiconductor": "c-BN", "face": "(001)", "contact": "Ba"}, "name": "Ba on c-BN(001)", "semiconductor": "c-BN", "semiconductor_face": "(001)", "contact": "Ba", "contact_structure": "bcc", "contact_space_group": "Im-3m", "spin": "none, so any magnetic order is left out", "terminating_element": null, "segregated_element": null, "method": "Periodic cells of alternating semiconductor and contact, each with two interfaces and its own orientation of the contact, which takes the strain. The learned potential PET-MAD chose each cell's endings and arrangement. Our DFT code then relaxed all but the semiconductor's middle in r²SCAN (PAW, 480 eV). A barrier joins r²SCAN's Fermi level to the bulk's HSE06 band edges through the electrostatic potential in that middle, with spin–orbit coupling in the valence edge. It and the interface energy are means of the cell's two interfaces. The interface energy is against the bulk semiconductor and the strained contact, whose strain energy is the learned potential's, at the chemical potentials given, which are in the middle of any range that is left free, and against the pure element for any added atoms. That with no reservoir has each cell at the potentials that favour it least, of those that the two crystals allow. A relaxation has settled once its forces are under 0.12 eV/Å and the next step promises under 0.03 eV, or once they are under 0.35 eV/Å and two steps have gained under 0.03 eV.", "check_against_measurements": {"summary": "This method failed its comparison with measurements on such contacts. Against published electron barriers of 13 contacts on GaN and AlN, it was 1.16 eV off (root mean square), though studies of n-type and p-type layers differ by more than that among themselves. Within one study, the difference between two contacts was 1.00 eV off, which is worse than the 0.42 eV of predicting none. AlGaN₂, BN, most compounds and interface energies are unchecked. That comparison came before the search was made to favour stoichiometric faces, and a rerun of most of its cases was still worse than predicting none. The calculated gaps of GaN and AlN are 3.15 and 5.61 eV, against a measured 3.43 (Liu et al., MRS Proceedings) and 6.02 (Physical Review B 82, 075208, 2010). So these values are this method's, and aren't known to be a real contact's.", "properties": {}}, "notes": ["with one cell, the barrier is that of the arrangement found, and another search could give a different one", "every interface is clean and at 0 K; the search lets the outer 3 to 4 Å of each crystal mix, which for a reactive metal can take up most or all of the contact, as that may be only 11 Å thick", "the search is short and can miss the lowest arrangement, and the barriers have no image lowering or band bending", "the k-mesh is shifted to leave out the zone's centre, so states at a band's very edge aren't sampled; a negative barrier means that the Fermi level lies in the band, and its size is rough", "VASP supplied the band edges' small steps from the k-mesh to the true extrema, and the spin–orbit shift", "in choosing the cells, any more or less N than a stoichiometric face has was priced at whichever end of the semiconductor's range of chemical potentials favours it least"], "electron_barrier_eV": 3.23, "hole_barrier_eV": 2.55, "hse06_band_gap_eV": 5.78, "interface_energy_J_per_m2": 3.18, "interface_energy_with_no_reservoir_J_per_m2": 3.45, "values_are": "means over the cells", "cells_without_a_result": 0, "barrier_standard_error_eV": 1.68, "barrier_standard_error_is": "from the difference between a cell's two interfaces", "chemical_potentials_against_the_elements_eV": {"B": -1.32, "N": -1.32, "Ba": 0.0}, "cells": [{"contact_face": "(110)", "contact_strains_percent": [7.0, 0.9], "area_angstrom2": 39.2, "formula": "B57Ba10N58", "electron_barrier_eV": 3.23, "hole_barrier_eV": 2.55, "interface_energy_J_per_m2": 3.18, "rough_electron_barriers_at_the_semiconductors_upper_and_lower_faces_from_the_field_in_its_middle_eV": [4.92, 1.55], "k_mesh": [6, 4, 1], "largest_force_eV_per_angstrom": 0.128, "relaxation_settled": true, "thickest_mixed_layer_angstrom": 0.4, "contact_atoms": 10, "contact_atoms_over_3.6_angstrom_from_the_semiconductors": 5, "structure_from_the_learned_potential": {"lattice_angstrom": [[5.11, 0.0, 0.0], [0.0, 7.665, 0.0], [0.473, 0.238, 34.195]], "species": ["Ba", "Ba", "N", "N", "N", "B", "B", "B", "B", "B", "B", "N", "N", "N", "N", "N", "N", "B", "B", "B", "B", "B", "B", "N", "N", "N", "N", "N", "N", "B", "B", "B", "B", "B", "B", "N", "N", "N", "N", "N", "N", "B", "B", "B", "B", "B", "B", "N", "N", "N", "N", "N", "N", "B", "B", "B", "B", "B", "B", "N", "N", "N", "N", "N", "N", "B", "B", "B", "B", "B", "B", "N", "N", "N", "N", "N", "N", "B", "B", "B", "B", "B", "B", "N", "N", "N", "N", "N", "N", "B", "B", "B", "B", "B", "B", "N", "N", "N", "N", "N", "N", "B", "B", "B", "B", "B", "B", "N", "N", "N", "N", "N", "N", "B", "B", "B", "Ba", "Ba", "N", "Ba", "Ba", "Ba", "Ba", "Ba", "Ba"], "cartesian_positions_angstrom": [[0.663, 3.825, -9.581], [3.659, 7.677, -9.615], [3.845, 5.265, -8.176], [3.847, 2.406, -8.168], [1.266, 0.008, -8.134], [2.803, 5.143, -7.18], [2.804, 2.528, -7.175], [4.865, 5.156, -7.144], [4.86, 2.513, -7.133], [0.284, 7.667, -7.093], [2.259, 0.003, -7.084], [2.551, 3.833, -6.386], [0.017, 3.831, -6.378], [2.551, 1.277, -6.316], [2.55, 6.391, -6.319], [0.004, 6.397, -6.306], [0.004, 1.27, -6.302], [1.284, 3.832, -5.435], [3.828, 3.834, -5.382], [3.828, 6.406, -5.374], [3.829, 1.26, -5.372], [1.28, 6.372, -5.367], [1.279, 1.293, -5.365], [3.832, 2.554, -4.52], [3.831, 5.111, -4.522], [1.28, 2.568, -4.522], [1.28, 5.095, -4.523], [1.28, 7.665, -4.501], [3.83, 7.664, -4.498], [2.554, 0.0, -3.584], [2.553, 2.561, -3.595], [2.552, 5.106, -3.596], [5.113, 0.0, -3.586], [5.114, 2.561, -3.596], [5.114, 5.106, -3.598], [2.555, 1.278, -2.71], [2.555, 3.832, -2.71], [2.555, 6.387, -2.71], [5.11, 1.278, -2.71], [5.11, 3.832, -2.71], [5.11, 6.387, -2.71], [3.832, 6.387, -1.807], [3.832, 1.278, -1.807], [3.832, 3.832, -1.807], [1.278, 6.387, -1.807], [1.278, 1.278, -1.807], [1.278, 3.832, -1.807], [3.832, 7.665, -0.903], [3.832, 2.555, -0.903], [3.832, 5.11, -0.903], [1.278, 7.665, -0.903], [1.278, 2.555, -0.903], [1.278, 5.11, -0.903], [0.0, 5.11, 0.0], [0.0, 0.0, 0.0], [0.0, 2.555, 0.0], [2.555, 5.11, 0.0], [2.555, 0.0, 0.0], [2.555, 2.555, 0.0], [0.0, 6.387, 0.903], [0.0, 1.278, 0.903], [0.0, 3.832, 0.903], [2.555, 6.387, 0.903], [2.555, 1.278, 0.903], [2.555, 3.832, 0.903], [1.278, 3.832, 1.807], [1.278, 6.387, 1.807], [1.278, 1.278, 1.807], [3.832, 3.832, 1.807], [3.832, 6.387, 1.807], [3.832, 1.278, 1.807], [1.278, 5.11, 2.71], [1.278, 7.665, 2.71], [1.278, 2.555, 2.71], [3.832, 5.11, 2.71], [3.832, 7.665, 2.71], [3.832, 2.555, 2.71], [2.556, 2.55, 3.614], [2.557, 5.109, 3.617], [2.555, 0.002, 3.614], [0.001, 2.55, 3.614], [-0.0, 5.109, 3.617], [0.001, 0.003, 3.614], [0.001, 3.826, 4.507], [2.556, 3.826, 4.507], [2.553, 1.273, 4.51], [5.111, 1.274, 4.51], [5.11, 6.393, 4.508], [2.556, 6.393, 4.51], [1.28, 3.813, 5.407], [1.279, 6.404, 5.41], [3.834, 3.82, 5.416], [1.278, 1.274, 5.429], [3.833, 1.274, 5.424], [3.835, 6.407, 5.425], [3.831, 5.115, 6.281], [1.276, 5.111, 6.292], [1.278, 2.561, 6.302], [3.832, 2.534, 6.309], [1.279, 7.65, 6.315], [3.835, 0.023, 6.332], [2.514, 5.113, 7.202], [0.042, 5.112, 7.204], [5.109, 2.531, 7.249], [2.559, 2.53, 7.25], [2.544, 0.024, 7.278], [0.018, 0.024, 7.278], [2.598, 3.819, 8.078], [5.067, 3.82, 8.078], [0.073, 1.289, 8.122], [2.485, 1.288, 8.122], [2.594, 6.391, 8.122], [5.073, 6.392, 8.124], [3.831, 4.201, 8.633], [3.832, 5.952, 8.641], [1.279, 1.446, 8.982], [1.278, 4.886, 10.106], [3.837, 0.832, 10.235], [1.278, 1.723, 10.394], [3.836, 5.584, 14.098], [1.282, 1.77, 12.853], [1.284, 5.566, 17.57], [3.86, 1.74, 16.943], [3.814, 5.121, 20.933], [1.373, 1.347, 20.77]]}, "structure_relaxed_in_r2scan": {"lattice_angstrom": [[5.11, 0.0, 0.0], [0.0, 7.665, 0.0], [0.327, 0.457, 34.189]], "species": ["Ba", "Ba", "N", "N", "N", "B", "B", "B", "B", "B", "B", "N", "N", "N", "N", "N", "N", "B", "B", "B", "B", "B", "B", "N", "N", "N", "N", "N", "N", "B", "B", "B", "B", "B", "B", "N", "N", "N", "N", "N", "N", "B", "B", "B", "B", "B", "B", "N", "N", "N", "N", "N", "N", "B", "B", "B", "B", "B", "B", "N", "N", "N", "N", "N", "N", "B", "B", "B", "B", "B", "B", "N", "N", "N", "N", "N", "N", "B", "B", "B", "B", "B", "B", "N", "N", "N", "N", "N", "N", "B", "B", "B", "B", "B", "B", "N", "N", "N", "N", "N", "N", "B", "B", "B", "B", "B", "B", "N", "N", "N", "N", "N", "N", "B", "B", "B", "Ba", "Ba", "N", "Ba", "Ba", "Ba", "Ba", "Ba", "Ba"], "cartesian_positions_angstrom": [[0.885, 3.805, -9.382], [3.764, 7.67, -9.663], [3.844, 5.281, -8.201], [3.846, 2.39, -8.206], [1.266, -0.013, -8.215], [2.839, 5.165, -7.173], [2.824, 2.499, -7.19], [4.841, 5.177, -7.148], [4.86, 2.489, -7.16], [0.289, 7.661, -7.135], [2.253, -0.004, -7.138], [2.552, 3.833, -6.412], [0.005, 3.836, -6.395], [2.547, 1.271, -6.312], [2.546, 6.391, -6.307], [0.008, 6.399, -6.293], [0.006, 1.264, -6.297], [1.281, 3.835, -5.467], [3.834, 3.832, -5.42], [3.83, 6.418, -5.392], [3.83, 1.248, -5.398], [1.279, 6.365, -5.389], [1.279, 1.299, -5.391], [3.831, 2.556, -4.526], [3.831, 5.108, -4.523], [1.278, 2.576, -4.526], [1.279, 5.091, -4.524], [1.28, 7.664, -4.505], [3.83, 7.666, -4.498], [2.551, -0.0, -3.594], [2.552, 2.562, -3.604], [2.553, 5.104, -3.601], [5.114, 0.0, -3.597], [5.113, 2.562, -3.604], [5.113, 5.104, -3.602], [2.555, 1.278, -2.71], [2.555, 3.832, -2.71], [2.555, 6.387, -2.71], [5.11, 1.278, -2.71], [5.11, 3.832, -2.71], [5.11, 6.387, -2.71], [3.832, 6.387, -1.807], [3.832, 1.278, -1.807], [3.832, 3.832, -1.807], [1.278, 6.387, -1.807], [1.278, 1.278, -1.807], [1.278, 3.832, -1.807], [3.832, 7.665, -0.903], [3.832, 2.555, -0.903], [3.832, 5.11, -0.903], [1.278, 7.665, -0.903], [1.278, 2.555, -0.903], [1.278, 5.11, -0.903], [0.0, 5.11, 0.0], [0.0, 0.0, 0.0], [0.0, 2.555, 0.0], [2.555, 5.11, 0.0], [2.555, 0.0, 0.0], [2.555, 2.555, 0.0], [0.0, 6.387, 0.903], [0.0, 1.278, 0.903], [0.0, 3.832, 0.903], [2.555, 6.387, 0.903], [2.555, 1.278, 0.903], [2.555, 3.832, 0.903], [1.278, 3.832, 1.807], [1.278, 6.387, 1.807], [1.278, 1.278, 1.807], [3.832, 3.832, 1.807], [3.832, 6.387, 1.807], [3.832, 1.278, 1.807], [1.278, 5.11, 2.71], [1.278, 7.665, 2.71], [1.278, 2.555, 2.71], [3.832, 5.11, 2.71], [3.832, 7.665, 2.71], [3.832, 2.555, 2.71], [2.554, 2.551, 3.623], [2.556, 5.112, 3.623], [2.555, 0.003, 3.622], [0.001, 2.551, 3.623], [-0.0, 5.112, 3.623], [0.001, 0.003, 3.621], [0.001, 3.831, 4.509], [2.554, 3.831, 4.509], [2.554, 1.275, 4.514], [5.112, 1.274, 4.513], [5.112, 6.394, 4.51], [2.554, 6.394, 4.511], [1.278, 3.825, 5.42], [1.278, 6.404, 5.422], [3.833, 3.833, 5.421], [1.278, 1.277, 5.433], [3.833, 1.276, 5.433], [3.833, 6.402, 5.425], [3.833, 5.121, 6.284], [1.277, 5.118, 6.317], [1.278, 2.564, 6.305], [3.834, 2.542, 6.31], [1.278, 7.655, 6.323], [3.834, 0.018, 6.333], [2.522, 5.115, 7.217], [0.032, 5.115, 7.217], [5.109, 2.548, 7.241], [2.558, 2.548, 7.241], [2.546, 0.016, 7.269], [0.012, 0.016, 7.27], [2.593, 3.81, 8.097], [5.072, 3.81, 8.097], [0.077, 1.294, 8.127], [2.482, 1.294, 8.127], [2.59, 6.41, 8.149], [5.076, 6.41, 8.149], [3.833, 4.194, 8.632], [3.833, 5.974, 8.646], [1.28, 1.458, 9.014], [1.278, 4.888, 10.034], [3.835, 0.815, 10.222], [1.28, 1.732, 10.415], [3.831, 5.58, 14.113], [1.291, 1.832, 12.912], [1.289, 5.359, 17.421], [3.843, 1.629, 16.943], [3.87, 5.188, 20.88], [1.316, 1.458, 20.634]]}}], "notes_on_the_results": {"notes": ["the search could add or remove atoms at the chemical potentials given, as if from a reservoir, and the interface energy includes what that gained; had the two crystals been their only source, with pure elements left over, the same cells would give 3.45 J/m², or less if those elements reacted in turn"]}, "run_times": ["structure search with the learned potential PET-MAD, 2 runs (75 to 125 atoms): 392 to 591 s each on 16 vCPUs (Intel Xeon).", "r²SCAN relaxation in our DFT code (125 atoms): 707 s on 16 vCPUs (Intel Xeon).", "r²SCAN single point in our DFT code (125 atoms): 347 s on 16 vCPUs (Intel Xeon)."]}